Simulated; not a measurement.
{"formula": "BaTe", "space_group": "P6_3/mmc", "property": "point defect", "of": {"defect": "N on Te's site"}, "method": {"name": "r²SCAN+rVV10 supercell at one k-point, searched from several starting structures in PBEsol, corrected for its size, and set against HSE06's band edges", "program": "VASP 6.6.1, with our DFT code for the band edges and the permittivity, and pydefect 0.10.1 for the correction", "known_error": "Twenty-four acceptors' levels were 0.26 eV from measured ones on average, and mostly too deep; formation energies were 0.5 eV off for Schottky and Frenkel pairs, nearly all in halides, and a like calculation of neutral oxygen vacancies was 0.8 eV off."}, "notes": ["Charges from +3 to −1 were calculated, in a supercell of 48 atoms whose images lie 9.6 Å apart. There, at one mean-value k-point, away from Γ, VASP relaxed 16 defect structures with PBEsol, and then, with r²SCAN+rVV10, the best at each charge that the defect held. A relaxation stops, often at its first step in the second functional, once it is predicted to gain under 4 meV more in the first or 8 meV in the second, and that gain is counted. One that runs out of steps may have up to 50 meV left. The size correction (after Kumagai and Oba) uses a static permittivity of 9.3 to 13.2 by axis.", "N₂ is taken as no richer than at 1000 K and 1 bar, and all else is at 0 K.", "The remaining notes are on the crystal's structure and ground state.", "The gap in r²SCAN+rVV10 is typically 20 to 30% too narrow, by our tests."], "caution": "Some of these results are doubtful; see the notes after them.", "values": {"host_band_gap_eV": 2.01, "stable_charges": [1, -1], "further_charges_may_be_stable": true, "transition_levels": [{"charges": "+1/-1", "above_valence_band_eV": 1.26, "below_conduction_band_eV": 0.75}], "formation_energy_with_fermi_level_at_valence_band_top_eV": {"+2": 1.37, "+1": 1.36, "-1": 3.88}, "formation_energy_with_fermi_level_in_mid_gap_eV": 2.36, "growth_for_these_energies": {"favours_the_defect": "most", "chemical_potentials_from_elements_at_0_K_eV": {"N": -1.03, "Te": -3.26}, "in_equilibrium_with": ["N₂ gas at 1000 K and 1 bar", "solid Ba₆N₂Te₃ (structure by analogy)"]}}, "structure": {"cell": {"a": 4.803, "c": 8.586}, "sites": [["Ba", "2c", "1/3", "2/3", 0.25], ["Te", "2a", 0, 0, 0]], "relaxed_in": "r²SCAN+rVV10", "starting_structure": "a calculated one from the Alexandria database"}, "ground_state": {"method": "r²SCAN+rVV10", "program": "our DFT code", "energy_above_hull_meV_per_atom": 79, "magnetic_order": "none"}, "notes_on_the_results": {"notes": ["Aligned by the mean electrostatic potential, HSE06's valence-band top lies 0.24 eV below r²SCAN+rVV10's, and its conduction-band bottom 0.24 eV above r²SCAN+rVV10's, whose gap is 1.53 eV with the supercell's settings. These values leave out spin–orbit coupling, which narrows the ground state's gap by 0.09 eV. Unless it is said below, a deep level stays put while those edges move, so its depth changes by that edge's shift.", "The level (+1/−1) is where those two charges cross, but the charge 0 may be stable between them, since the search for a trapped electron found only one that has at most a quarter of its orbital on any one atom, and whose depth this method can't give. The charge of −1 may not be stable at all, since the state at a charge of 0 may lie lower.", "At a charge of −1, it has 3 Ba at 2.55 to 2.59 Å, where Te had 6 Ba at 3.51 Å (of which 3 Ba are now 3.94 to 4.14 Å away), and lies 0.9 Å off the site. At a charge of +1, it has 1 Te at 2.11 Å and 3 Ba at 2.65 to 2.70 Å, where Te had 6 Ba at 3.51 Å (of which 3 Ba are now 5.38 to 5.41 Å away), and lies 2.3 Å off the site.", "These further numbers aren't settled. A state at a charge of 0 isn't counted, since a carrier might trap itself more deeply. If it is counted, then by r²SCAN+rVV10's own states, at +2, +1, 0 and −1, the metastable (+1/0) lies 0.48 eV below the conduction-band bottom. At a charge of 0 the search for a trapped electron found one that is bound by 0.39 eV, but only 13% of it lies on its leading atom. The distortion that traps the electron costs 0.32 eV, so that its light would peak at 1.30 eV.", "At a charge of +1 it has moved so far that it is really an interstitial beside a vacancy. Only the nearest neighbours are listed, so longer bonds may be left out.", "The remaining notes are on the crystal's structure and ground state.", "The crystal lies 79 meV per atom above another structure of this formula, a measured one (COD 9008602) in space group Fm-3m."]}, "run_times": {"this_property": ["Our DFT code, r²SCAN single point, 2 runs (4 atoms): 4 s (75 k-points) and 5 s (320 k-points) on 4 vCPUs (AMD EPYC).", "Our DFT code, r²SCAN single point with band energies, 3 runs (4 atoms): from 5 s (75 k-points, bands at 19 k-points) to 7 s (144 k-points, bands at 4 k-points) on 4 vCPUs, summing to 19 s.", "Our DFT code, HSE06 single point with band energies (4 atoms, 75 k-points, bands at 1 k-point): 20 s on 16 vCPUs (Intel Xeon).", "Our DFT code, r²SCAN DFPT Γ-point phonons, permittivity and Born charges with their ground state (4 atoms, 144 k-points, 405-point k-mesh for the density and further k-points of its own for the field's response): 99 s on 4 vCPUs (Intel Xeon).", "pydefect, finite-size charge corrections, 18 runs: 2 to 5 s each on 4 vCPUs, summing to 46 s.", "Its runs, timed or not, include those on the perfect crystal, and any on an element, but not those behind its hull of competing phases."]}}